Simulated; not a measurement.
{"formula": "Ca3PtSi3", "space_group": "C2/m", "property": "plasma frequency and Fermi velocity", "method": {"name": "r²SCAN", "program": "The DFT code and BoltzTraP2 26.3.1", "known_error": "In our tests on 28 metals, its plasma frequencies missed the measured ones by 13% in the median and were mostly too high, most of all in the magnets Fe and FeSn, at 1.7 and 2.6 times the measured."}, "notes": ["BoltzTraP2 interpolated the bands from 614 irreducible k-points. The sums over the Fermi surface are at 300 K, without spin–orbit coupling. The plasma frequency is Drude's, unscreened. All electrons are taken to have one mean free path λ, which isn't calculated. Correlations that make electrons heavier are left out."], "structure": {"cell": {"a": 10.578, "b": 4.366, "c": 13.96, "beta": 111.01}, "sites": [["Ca", "4i", 0.0321, 0, 0.379], ["Ca", "4i", 0.103, 0, 0.9221], ["Ca", "4i", 0.248, 0, 0.2306], ["Pt", "4i", 0.2477, 0, 0.6042], ["Si", "4i", 0.3624, 0, 0.4624], ["Si", "4i", 0.3979, 0, 0.9237], ["Si", "4i", 0.4524, 0, 0.7682]], "relaxed_in": "r²SCAN", "starting_structure": "a calculated one from the Alexandria database"}, "values": {"plasma_frequency_eV": 2.96, "rms_fermi_velocity_1e5_m_per_s": 5.02, "resistivity_times_mean_free_path_1e-16_ohm_m2": 29.5, "lowest_plasma_frequency_eV": 2.01, "highest_plasma_frequency_eV": 4.08, "resistivity_times_mean_free_path_along_best_axis_1e-16_ohm_m2": 16.8, "resistivity_times_mean_free_path_along_worst_axis_1e-16_ohm_m2": 55.0}, "ground_state": {"method": "r²SCAN", "program": "dft", "energy_above_hull_meV_per_atom": 19, "magnetic_order": "none"}, "notes_on_the_results": {"notes": ["The plasma frequency is 4.08 eV along b, 2.38 at 3° from [101] and 2.01 at 14° from [10−1], with a root mean square of 2.96. On their own k-mesh, these sums have 0.29 states per eV and atom at the Fermi level.", "The resistivity times λ is 16.8 × 10⁻¹⁶ Ω m² along b, 41.6 at 12° from [101] and 55.0 at 5° from [10−1], with a harmonic mean of 29.5."]}, "run_times": {"this_property": ["r²SCAN single point with band energies, 5 runs (14 atoms, 144 k-points): from 15 s (bands at 82 k-points) to 37 s (bands at 320 k-points) on 16 vCPUs (AMD EPYC), summing to 2.2 min.", "BoltzTraP2, band interpolation and Boltzmann transport, 3 runs (14 atoms, 6 bands): from 3 s (82 irreducible k-points) to 5 s (614 irreducible k-points) on 4 vCPUs (AMD EPYC), summing to 11 s.", "Together these used 35 vCPU-minutes."]}}